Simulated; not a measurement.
{"formula": "Mn2SiO4", "space_group": "Pnma", "property": "electric field gradients and quadrupole couplings", "method": {"name": "r²SCAN+U (U = 1.7 eV on Mn)", "program": "dft", "known_error": "In our tests on 74 crystals, none a known magnet or with a U, 83 quadrupole couplings lay typically 10% from the measured ones, but small ones can be far off, and in four salts with nearly degenerate d orbitals Fe's Mössbauer splittings were mostly 1.6 to 3 times too large."}, "notes": ["The gradients are for atoms at rest. Vzz is the tensor's principal value of largest size. A coupling is the size of eQVzz/h, for the isotope's tabulated quadrupole moment Q (Stone, IAEA, INDC(NDS)-0833, 2021). A site's number counts its element's sites in the structure's order.", "The gradients are those of the magnetic state, whose order, uneven filling of the orbitals or slight distortion can give a site a gradient or an asymmetry that the structure's symmetry forbids. Where it makes a site's atoms differ, the largest is given. An NQR line leaves out the hyperfine field of that order, which would split it.", "The remaining notes are on the crystal's structure and ground state.", "In our tests on oxides of divalent Mn or Ni, the gap in r²SCAN with a U was mostly too narrow, by up to 1.8 eV.", "r²SCAN+U can choose the wrong magnetic order, or give one to a crystal that really has none."], "caution": "Some of these results are doubtful; see the notes after them.", "structure": {"cell": {"a": 10.587, "b": 6.272, "c": 4.903}, "sites": [["Mn", "4a", 0, 0, 0], ["Mn", "4c", 0.219, 0.25, 0.4862], ["Si", "4c", 0.4034, 0.25, 0.927], ["O", "4c", 0.0467, 0.25, 0.7104], ["O", "4c", 0.4063, 0.25, 0.2576], ["O", "8d", 0.164, 0.5415, 0.2867]], "relaxed_in": "r²SCAN+U (U = 1.7 eV on Mn)", "starting_structure": "a measured one from the Crystallography Open Database"}, "values": {"sites": {"Mn1": {"Vzz_1e21_V_per_m2": 3.79, "asymmetry": 0.87, "Vzz_axis": "at 66° to its shortest bond (to O)", "isotope": "55Mn", "quadrupole_coupling_size_MHz": 30.2, "highest_NQR_line_MHz": 8.17}, "Mn2": {"Vzz_1e21_V_per_m2": 3.49, "asymmetry": 0.34, "Vzz_axis": "at 78° to its shortest bond (to O)", "isotope": "55Mn", "quadrupole_coupling_size_MHz": 27.9, "highest_NQR_line_MHz": 8.18}, "Si": {"Vzz_1e21_V_per_m2": 1.62, "asymmetry": 0.98}, "O1": {"Vzz_1e21_V_per_m2": 3.49, "asymmetry": 0.7, "isotope": "17O", "quadrupole_coupling_size_MHz": 2.16, "highest_NQR_line_MHz": 0.6}, "O2": {"Vzz_1e21_V_per_m2": 4.53, "asymmetry": 0.26, "isotope": "17O", "quadrupole_coupling_size_MHz": 2.8, "highest_NQR_line_MHz": 0.83}, "O3": {"Vzz_1e21_V_per_m2": 3.7, "asymmetry": 0.28, "isotope": "17O", "quadrupole_coupling_size_MHz": 2.29, "highest_NQR_line_MHz": 0.677}}}, "ground_state": {"method": "r²SCAN+U", "program": "dft", "energy_above_hull_meV_per_atom": 0, "magnetic_order": "antiferromagnetic"}, "notes_on_the_results": {"notes": ["By Löwdin's projections, Mn1's d orbitals hold 5.24 electrons, and dxy + dx²−y² − (dxz + dyz)/2 − dz² is +0.03, with z along the axis of Vzz; Mn2's d orbitals hold 5.21 electrons, and dxy + dx²−y² − (dxz + dyz)/2 − dz² is +0.02, with z along the axis of Vzz. These counts move charge from anions to cations, so they compare only between sites with like neighbours, and to about 0.03 electron. A positive imbalance makes Vzz more positive, but uneven p orbitals, which aren't counted, often outweigh it.", "Where the asymmetry is near 1, Vzz's sign and axis say little."]}, "run_times": {"this_property": ["r²SCAN+U single point with electric field gradients (28 atoms, 120 k-points, spin-polarised): 26 s on 16 vCPUs (AMD EPYC).", "r²SCAN+U single point (28 atoms, 120 k-points, spin-polarised): 41 s on 16 vCPUs (AMD EPYC).", "Together these used 18 vCPU-minutes."]}}